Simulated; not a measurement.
{"formula": "Dy2SnS5", "space_group": "Pbam", "property": "orbital make-up of the electronic states", "method": {"name": "r²SCAN, with Löwdin's projections of the states", "program": "our DFT code", "known_error": "In our tests on 61 crystals, our DFT code and VASP agreed within 0.05 eV on a centre and 1 point on a share nine times in ten, but another choice of orbitals often changes a share by 10 to 60% of itself, and typically moves a centre by 0.1 eV, or by 0.3 for an early metal's d and 0.7 for a metal's p."}, "notes": ["Our DFT code projects the states on free atoms' orbitals, made orthogonal by Löwdin's method, and our own script averages over energy, so counts and shares are approximate.", "A shell's centre is the mean energy of the middle 80% of its filled states, over all its element's atoms, and its marks are the means around their 10% and 90% points. Its count includes its share of the bonds, so a formally empty shell has one too.", "Energies are from the valence-band top, and states are counted down to −17 eV. A shell may have gaps between its marks, so its centre is a mean and needn't be a level. Weight in a distant band can pull a mark far out, and the centre too.", "The shares of the highest filled and the lowest empty state are means over any states that are degenerate with them. Those within 0.3 eV can differ, since a flatter band nearby can outweigh that state.", "The rest of the states lies in shells that aren't named, such as most elements' outer s, or in no orbital, as between the atoms. Most metals' empty p shells aren't projected on, so their neighbours' counts and shares take in part of that weight.", "The d shell of Dy is wide enough to take in part of the neighbours' states, so its weight in the filled states can be too high.", "These states are calculated without spin–orbit coupling, which would split Sn 5p.", "The remaining notes are on the crystal's structure and ground state.", "Dy is calculated as trivalent, with its 4f electrons held in the core, so their moment and levels are left out. Its PAW file is pslibrary's, regenerated with an added f projector that was set by agreement with VASP.", "The ground state's values with spin–orbit coupling are our DFT code's without it, plus the changes that VASP finds in r²SCAN, since our DFT code can't add it with our PAW files that hold 4f electrons in the core."], "values": {"filled_shells": {"Dy 5d": {"electrons_per_atom": 1.8, "centre_eV": null, "lower_mark_eV": null, "upper_mark_eV": -1.4}, "Sn 5s": {"electrons_per_atom": 1.2, "centre_eV": -8.21, "lower_mark_eV": -13.9, "upper_mark_eV": -4.6}, "Sn 5p": {"electrons_per_atom": 2.0, "centre_eV": null, "lower_mark_eV": null, "upper_mark_eV": -2.2}, "S 3p": {"electrons_per_atom": 4.7, "centre_eV": -2.64, "lower_mark_eV": -5.0, "upper_mark_eV": -0.8}}, "shares_within_0.3_eV_of_the_valence_band_top_percent": {"S 3p": 89, "Dy 5d": 7, "Sn 5s": 1, "the rest": 3}, "shares_within_0.3_eV_of_the_conduction_band_bottom_percent": {"Sn 5s": 35, "S 3p": 32, "Dy 5d": 21, "Sn 5p": 1, "the rest": 11}, "shares_of_the_highest_filled_state_percent": {"S 3p": 90, "Dy 5d": 7, "the rest": 3}, "shares_of_the_lowest_empty_state_percent": {"Sn 5s": 39, "S 3p": 27, "Dy 5d": 21, "the rest": 13}}, "structure": {"cell": {"a": 7.737, "b": 11.321, "c": 3.794}, "sites": [["Dy", "4g", 0.0257, 0.3267, 0], ["Sn", "2b", 0, 0, 0.5], ["S", "2d", 0, 0.5, 0.5], ["S", "4g", 0.1681, 0.0978, 0], ["S", "4h", 0.1778, 0.806, 0.5]], "relaxed_in": "r²SCAN", "starting_structure": "a calculated one from the Materials Project"}, "ground_state": {"method": "r²SCAN", "program": "our DFT code", "energy_above_hull_meV_per_atom": 17, "magnetic_order_without_4f_moments": "none"}, "notes_on_the_results": {"notes": ["Part of Dy 5d lies far down, among the s bands, which pull its lower mark down to −12.2 eV, and can pull its centre too, which comes out at −3.96 eV, so neither is given as a value.", "Part of Sn 5p lies far down, among the s bands, which pull its lower mark down to −13.2 eV, and can pull its centre too, which comes out at −6.35 eV, so neither is given as a value.", "The remaining notes are on the crystal's structure and ground state.", "At its size, the gap in r²SCAN is typically 20 to 40% too narrow, by our tests, and can be under half the real one."]}, "run_times": {"this_property": ["Our DFT code, r²SCAN single point with density of states (16 atoms, 96 k-points, 525-point k-mesh for the density of states): 27 s on 16 vCPUs (AMD EPYC)."]}}